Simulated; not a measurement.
{"molecule": "1-C4H8", "what": "The cross section and rate for the ionisation of 1-butene by electrons, with its polarisability, in the gas", "formula": "C4H8", "smiles": "C=CCC", "about": "Each species is calculated as one molecule in vacuum, in its lowest form found. Molecules are chosen to fill series, and some have never been made.", "series": ["The ions of unsaturated hydrocarbons, in the gas"], "method": {"structure": "The lowest form found of the neutral, a singlet, from starts that the learned potential OrbMol-v2 proposed. It was relaxed in ωB97X-D3(BJ), in PySCF.", "cross_section": "The binary-encounter-Bethe (BEB) model of Kim and Rudd (Phys. Rev. A 50, 3954), a formula with no fitted constant, on the binding and kinetic energies of Hartree–Fock orbitals from PySCF 2.15.1. Those are in def2-TZVP. The level with the largest share (100%) of the orbital that ωB97X-D3(BJ)'s ion lacks is moved to ωB97M-V's vertical ionisation energy, as is any that lies above that, and the others keep Hartree–Fock's energies, which are often too deep. The rates depend strongly on those levels, so they're rougher than the peak. It's the total over all the ions that a collision gives, but leaves out excitation followed by autoionisation. Orbitals of like energies are listed together.", "on_G₀W₀'s_levels": "The same sum, on ωB97X-D3(BJ)'s orbitals in that basis, with their binding energies from PySCF's G₀W₀ (density-fitted, by analytic continuation), and with no level moved. Each estimates a band of the photoelectron spectrum, without spin–orbit coupling, though beyond about 20 eV a real band often breaks up into satellites. Levels that DFT puts deeper than 40 eV only keep DFT's energies, and are marked so. A level's make-up is Löwdin's, in the free atoms' orbitals.", "dipole_and_polarisability": "ωB97M-V without its VV10 term, in PySCF, with all electrons in x2c-TZVPPall and diffuse functions. The polarisability is the electronic part alone, from the dipole in small static fields."}, "checks_against_measurements": ["On 13 measured peak cross sections of main-group molecules (etchants, CO2 and halides of Si, Ga, Ge and Sn), BEB on Hartree–Fock's levels is off by a mean of 1.54 Å² (20.6%), and it misses the limits that were set beforehand (20% in values, 50% in their differences, and 85% of those with the right sign). Its mean signed error is -9.8%, and its largest is 3.71 Å². Its differences between related molecules are 38% off, and 10 of the 11 that are clearly not zero have the right sign. On those 13, BEB on G₀W₀'s levels is off by 22.7%, and misses the limits too. On 7 more (alcohols, oxides of nitrogen and C2H2), which are too few to judge, the two are off by 12.5% and 20.6%, or 16.1% and 19.5% with a rough value for SiMe4.", "The rates, and the cross sections away from the peak, aren't checked.", "On 240 measured photoelectron bands up to 20 eV, of 50 small closed-shell molecules with no metal (matched in order), G₀W₀ is off by a mean of 0.24 eV (1.6%) and at most 1.0 eV, which passes the limit of 3% that was set beforehand. On 58 measured first bands of closed shells, many with heavy atoms, G₀W₀ is off by a mean of 0.15 eV (1.3%) and at most 0.5 eV, which passes the limit of 3% that was set beforehand. Radicals' aren't checked.", "On 16 measured polarisabilities (of hydrides, halides, three metallocenes and OsO4), ωB97M-V is off by a mean of 0.31 Å³ (3.6%), which passes the limit of 6% that was set beforehand, as do its trends. Its mean signed error is -2.2%, and its largest is 0.93 Å³. Its differences between related molecules are 11% off, and 23 of the 23 that are clearly not zero have the right sign."], "vertical_ionisation_energy_eV": {"ωB97M-V": 9.67, "PBE0-D3(BJ)": 9.58, "r²SCAN-D4": 9.52, "B2GP-PLYP-D3(BJ)": 9.72, "CCSD(T)": 9.92}, "Hartree–Fock_orbitals_[binding_eV,kinetic_eV,electrons]": [[9.8, 27.3, 2, "moved to the ionisation energy"], [12.9, 33.5, 2], [13.4, 33.1, 2], [13.6, 27.8, 2], [14.7, 29.2, 2], [16.0, 33.3, 2], [16.6, 24.0, 2], [17.6, 25.6, 2], [20.0, 34.0, 2], [23.7, 34.8, 2], [26.8, 39.0, 2], [29.4, 37.5, 2], [305.3, 435.9, 8]], "BEB_cross_section_Å²": {"10 eV": 0.0511, "12 eV": 0.374, "15 eV": 1.17, "20 eV": 3.3, "30 eV": 6.7, "50 eV": 9.58, "70 eV": 10.2, "100 eV": 9.94, "200 eV": 7.86, "500 eV": 4.59, "1000 eV": 2.78}, "its_peak": {"eV": 74, "Å²": 10.2}, "BEB_rate_coefficient_for_Maxwellian_electrons_m³_per_s": {"kT = 2 eV": {"value": 2.1e-16, "with_the_methods'_highest_and_lowest_ionisation_energies": [1.9e-16, 2.3e-16]}, "kT = 3 eV": {"value": 1.8e-15, "with_the_methods'_highest_and_lowest_ionisation_energies": [1.6e-15, 1.8e-15]}, "kT = 5 eV": {"value": 1.2e-14, "with_the_methods'_highest_and_lowest_ionisation_energies": [1.2e-14, 1.2e-14]}, "kT = 10 eV": {"value": 6.6e-14, "with_the_methods'_highest_and_lowest_ionisation_energies": [6.5e-14, 6.7e-14]}}, "on_G₀W₀'s_levels": {"G₀W₀_levels_[binding_eV,kinetic_eV,electrons,make-up]": [[9.9, 29.1, 2, "91% C 2p"], [12.2, 33.8, 2, "67% C 2p, 32% H 1s"], [12.7, 34.1, 2, "67% C 2p, 31% H 1s"], [13.0, 28.4, 2, "56% C 2p, 42% H 1s"], [13.9, 30.1, 2, "64% C 2p, 33% H 1s"], [14.8, 33.8, 2, "75% C 2p, 20% H 1s"], [15.7, 24.4, 2, "67% C 2p, 28% H 1s"], [16.4, 26.0, 2, "69% C 2p, 24% H 1s"], [18.3, 35.0, 2, "36% C 2p, 35% H 1s"], [21.2, 35.6, 2, "39% C 2s, 30% H 1s"], [23.5, 40.0, 2, "56% C 2s, 24% H 1s"], [25.5, 37.9, 2, "68% C 2s, 20% H 1s"], [279.3, 435.4, 8, "99% C 1s", "DFT's"]], "BEB_cross_section_Å²": {"10 eV": 0.0165, "12 eV": 0.311, "15 eV": 1.34, "20 eV": 3.83, "30 eV": 7.58, "50 eV": 10.6, "70 eV": 11.2, "100 eV": 10.8, "200 eV": 8.5, "500 eV": 4.94, "1000 eV": 2.98}, "its_peak": {"eV": 72, "Å²": 11.2}, "BEB_rate_coefficient_for_Maxwellian_electrons_m³_per_s": {"kT = 2 eV": 2.2e-16, "kT = 3 eV": 1.9e-15, "kT = 5 eV": 1.4e-14, "kT = 10 eV": 7.5e-14}, "agreement": "Its first level, at 9.88 eV, is 2% above ωB97M-V's vertical ionisation energy. Its peak is 9% above that on Hartree–Fock's levels, and its rate at kT = 3 eV is 10% above theirs."}, "in_ωB97M-V": {"dipole_moment_D": 0.48, "mean_polarisability_Å³": 7.72}, "atoms_in_ωB97X-D3(BJ)_Å": "C 0.000 0.000 0.000; C 0.276 -1.178 0.544; C -0.719 -2.150 1.117; C -2.175 -1.706 1.049; H -1.014 0.376 -0.080; H 0.789 0.636 -0.387; H 1.315 -1.499 0.591; H -0.441 -2.351 2.159; H -0.599 -3.107 0.596; H -2.829 -2.466 1.483; H -2.330 -0.774 1.599; H -2.491 -1.542 0.015", "run_times": ["ωB97X-D3(BJ) relaxations of a neutral species, with its vibrations, and its single points in four functionals and with spin–orbit coupling, and its ions at that structure, its Hartree–Fock orbitals and its dipole in small fields, in PySCF (12 atoms): 398 s on 4 vCPUs (AMD EPYC).", "ωB97X-D3(BJ) single points of a neutral and its cation, with the neutral's Hartree–Fock orbitals and G0W0 levels, in PySCF (12 atoms): 26 s on 4 vCPUs (AMD EPYC)."]}